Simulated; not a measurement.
{"formula": "RuAsTe", "space_group": "P2_1/c", "property": "spin–orbit splittings at the band edges", "method": {"name": "r²SCAN with spin–orbit coupling", "program": "dft", "known_error": "In our tests on 11 semiconductors with no atom heavier than tellurium, r²SCAN's split-off energies were typically 5% under the measured ones (in Carrier and Wei, arXiv:cond-mat/0403409), while its gaps are usually too narrow, and its spin splittings have had only one test against measurement (Sakano et al., arXiv:1205.3005)."}, "notes": ["The bands, and so the gap, were made self-consistent with spin–orbit coupling, with no atom moved.", "The crystal has an inversion, which with time reversal keeps every level twofold, so no band's spins are split.", "Coordinates of k are in the reciprocal axes of the conventional cell.", "The remaining notes are on the crystal's structure and ground state.", "A crystal with this formula and space group has been made, but this one began from another, predicted structure, and needn't have the same arrangement of atoms."], "caution": "The crystal's structure or ground state is in some doubt; see the notes after the results.", "values": {"r²SCAN_gap_without_the_coupling_eV": 0.31, "r²SCAN_gap_with_the_coupling_eV": 0.32, "valence_top_at": "zone-boundary point k = (0.5, 0, 0)", "conduction_bottom_at": "Γ", "valence_spin_splitting_meV": 0, "valence_spin_splitting_coefficient_α_eV_Å": 0, "conduction_spin_splitting_meV": 0, "conduction_spin_splitting_coefficient_α_eV_Å": 0}, "structure": {"cell": {"a": 6.357, "b": 6.332, "c": 6.471, "beta": 113.44}, "sites": [["Ru", "4e", 0.2361, 0.0077, 0.2115], ["As", "4e", 0.3585, 0.1365, 0.6153], ["Te", "4e", 0.1629, 0.6283, 0.3144]], "relaxed_in": "r²SCAN", "starting_structure": "a guess, made by putting other elements into a known structure and scaling its cell"}, "ground_state": {"method": "r²SCAN", "program": "dft", "energy_above_hull_meV_per_atom": 136, "magnetic_order": "none"}, "notes_on_the_results": {"notes": ["Without the coupling, neither edge is a threefold level that lies clear of the other bands, so no split-off energy is given.", "The remaining notes are on the crystal's structure and ground state.", "The crystal lies 136 meV per atom above another structure of this formula, one from the Materials Project in space group P2_1/c too but with its atoms arranged differently.", "In r²SCAN, a gap as narrow as this crystal's is often half the real one, or less."]}, "run_times": {"this_property": ["r²SCAN+SOC single point with band energies (12 atoms, 72 k-points, with a search for the band edges over many further k-points): 20 s on 16 vCPUs (AMD EPYC)."]}}